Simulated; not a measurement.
{"material": "amorphous As₃₅Ge₂₃In₁₀Se₃₂", "nominal_atomic_percent": {"As": 35.0, "Ge": 23.0, "In": 10.0, "Se": 32.0}, "how_its_cells_were_made": "A learned potential (a NEP) cooled 6 melts of about 100 atoms (starting temperature 1200 K) at 0.7 K/ps, under 0.3 GPa, and another, PET-MAD, annealed them. VASP, in r²SCAN+rVV10 without spin, then relaxed each glass's atoms and volume at 0 K. The melts were cooled under a load, which was chosen to bring six trial glasses near their measured densities. So fast a quench leaves more disorder than a real glass has, and the composition may really crystallise or unmix.", "cell": "Number 4 of 6. One cell's values scatter about the glass's.", "atoms_in_the_cell": {"As": 36, "Ge": 24, "In": 10, "Se": 33}, "structure": {"method": "A learned potential's quench, last relaxed in r²SCAN+rVV10 by our DFT code.", "cubic_cell_side_angstrom": 14.009, "positions_angstrom": {"As": [[7.43, 11.3, 8.5], [4.65, 12.43, 7.37], [1.35, 11.55, 13.21], [1.9, 7.84, 2.53], [4.7, 12.42, 10.84], [5.66, 13.54, 12.8], [8.35, 13.6, 8.47], [4.28, 2.64, 11.89], [5.52, 6.6, 1.95], [6.6, 1.19, 9.03], [6.47, 5.26, 7.51], [0.6, 11.77, 3.02], [2.86, 9.88, 5.88], [7.28, 1.93, 5.4], [13.13, 12.8, 4.74], [9.39, 7.59, 12.55], [1.41, 5.68, 4.95], [3.71, 0.86, 13.51], [4.39, 0.82, 8.04], [1.38, 5.6, 7.44], [3.94, 11.26, 2.55], [3.42, 7.08, 7.74], [5.89, 12.95, 5.31], [8.18, 13.67, 5.98], [2.61, 13.03, 3.7], [5.87, 8.64, 9.92], [2.48, 12.27, 6.1], [4.52, 5.25, 9.03], [2.51, 9.77, 1.07], [8.54, 5.97, 0.19], [2.91, 3.71, 7.91], [5.43, 4.48, 5.41], [4.93, 1.26, 5.61], [4.58, 9.47, 13.64], [4.84, 9.93, 4.4], [6.63, 10.87, 10.79]], "Ge": [[12.52, 4.79, 2.51], [7.9, 8.53, 2.03], [12.38, 10.7, 5.86], [6.66, 2.2, 11.34], [6.57, 5.55, 12.8], [3.26, 10.82, 11.95], [13.12, 5.64, 12.03], [5.11, 3.9, 13.84], [5.25, 7.56, 12.11], [9.78, 4.77, 5.31], [1.77, 3.46, 4.01], [10.0, 11.16, 11.63], [3.52, 4.98, 1.43], [9.78, 4.05, 13.27], [11.1, 1.99, 9.36], [12.65, 2.29, 12.57], [3.75, 6.25, 5.43], [1.18, 9.58, 4.12], [4.13, 7.76, 3.53], [1.67, 13.76, 12.54], [1.49, 8.25, 11.9], [8.35, 1.92, 13.22], [6.83, 5.86, 3.89], [7.45, 3.01, 7.58]], "In": [[5.98, 11.63, 0.65], [12.23, 8.57, 9.33], [11.51, 8.51, 13.9], [1.15, 2.95, 9.74], [13.09, 12.95, 9.32], [13.0, 2.3, 6.33], [11.71, 13.24, 13.77], [10.18, 7.55, 5.34], [8.53, 7.95, 9.87], [10.3, 10.93, 2.89]], "Se": [[10.44, 8.22, 2.44], [10.05, 10.38, 5.66], [12.09, 10.93, 0.89], [10.46, 7.06, 8.25], [11.22, 13.37, 3.47], [3.89, 3.09, 3.02], [13.93, 0.7, 0.03], [13.51, 10.61, 8.05], [10.95, 4.95, 11.31], [1.25, 0.28, 10.09], [11.49, 3.19, 4.43], [9.7, 3.52, 8.0], [11.49, 3.16, 0.72], [0.15, 6.84, 10.21], [7.65, 11.12, 2.62], [9.63, 10.48, 9.23], [3.18, 6.4, 11.97], [0.68, 3.8, 12.3], [12.89, 3.69, 8.56], [2.59, 9.55, 10.07], [9.18, 13.91, 0.18], [13.35, 6.64, 0.12], [11.73, 0.25, 7.48], [11.25, 13.32, 11.14], [7.46, 7.76, 5.19], [8.06, 9.3, 13.58], [13.26, 8.61, 5.12], [1.34, 1.65, 5.51], [7.48, 4.48, 10.83], [0.49, 3.43, 2.04], [12.19, 9.85, 11.55], [8.69, 4.6, 3.14], [6.74, 2.43, 0.91]]}}, "density": {"method": "The volume that VASP's r²SCAN+rVV10 gave after the learned potential's quench.", "known_error": "It was about 4% under the measured density in 32 chalcogenide glasses and films.", "g_per_cm3": 4.95}, "thermal_conductivity": {"method": "Calculated by the harmonic theory of Allen and Feldman, in r²SCAN+rVV10 without spin, by our plane-wave PAW DFT code. That relaxed the cell's atoms again at its volume, to 0.003 eV/Å, and found its force constants by perturbation theory, at 300 eV and Γ. They were interpolated to 4×4×4 wavevectors, with the long-ranged forces of the Born charges. A mode's diffusivity sums its couplings to the others by the heat flux, and we gave that sum's delta function a Gaussian's standard deviation of 0.44 meV, which is four spacings of the lower half of the modes. The modes have Bose–Einstein statistics, and the structure is frozen at every temperature. Anharmonicity, the long free paths of sound waves, any electrons' heat and a film's interfaces are left out.", "known_error": "It usually reads low, and it failed its check on changes. For about 35 chalcogenide glasses and films at room temperature, it gave a median of about 0.75 of the measured value, and 0.6 to 1.15 for eight in ten. Most bulk selenides read about 0.7, as did Ge₂Sb₂Te₅, the best-measured film, while one laboratory's films and two Te-rich glasses mostly read high. It followed the changes among bulk Ge–Ga–Se glasses, but among like tellurides it did worse than assuming none. Other temperatures are unchecked, and many such glasses soften or crystallise below 600 K.", "at_300_k_w_per_m_k": 0.178, "along_x_y_and_z_at_300_k_w_per_m_k": [0.192, 0.179, 0.161], "by_temperature_w_per_m_k": {"100 K": 0.157, "150 K": 0.169, "200 K": 0.174, "250 K": 0.176, "300 K": 0.178, "400 K": 0.179, "500 K": 0.18, "600 K": 0.18}}, "dielectric_response": {"method": "Perturbation theory in r²SCAN+rVV10 by our DFT code, on one shifted k-point, with the ions' part from the harmonic modes at Γ. One soft mode can dominate that part in a cell.", "known_error": "These weren't checked against measurements, and defect levels in a quenched cell's gap can inflate them. In 99 chalcogenide cells the electronic constant was a median 6% above that of a method in VASP, and the static one 9%. In this cell, the program warned that the k-points may be too few for this response.", "electronic_dielectric_constant": 13.4, "static_dielectric_constant": 19.9, "mean_born_charges_e": {"As": -0.2, "Ge": 2.02, "In": 3.12, "Se": -2.19}}, "run_times": ["r²SCAN+rVV10 relaxation, perturbation theory with a field and Allen–Feldman sums in our DFT code (103 atoms): 1,025 s on 16 vCPUs (AMD EPYC)."]}